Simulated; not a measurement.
{"formula": "La2O2(CN2)", "space_group": "P-3m1", "property": "relaxed structure and formation energy", "method": {"name": "r²SCAN", "program": "dft", "known_error": "On compounds other than oxides and halides in our tests, it missed measured formation enthalpies by 0.06 eV per atom and volumes by 1.6% on average. Its competing phases and elements may have used any of our builds. Put on one zero, their energies agreed within 0.13 meV per atom in nine of ten, but about one magnetic run in fifty ended in another state."}, "notes": ["A learned potential took the relaxation's first steps, and DFT finished it. No distortion of lower symmetry was looked for, except any that an order of spins or orbitals brings, so the crystal may be unstable against one.", "The hull is built from a list of measured and predicted phases of these elements, in the same method. Most of those were relaxed by a learned potential and then loosely by DFT, which in a few left the potential's cell as it was.", "The formation energy is relative to double hcp La, graphite, O₂ molecules and N₂ molecules.", "The gap in r²SCAN is typically 20 to 30% too narrow, by our tests."], "caution": "Some of these results are doubtful; see the notes after them.", "structure": {"cell": {"a": 3.999, "c": 8.404}, "sites": [["La", "2d", "1/3", "2/3", 0.3173], ["C", "1a", 0, 0, 0], ["O", "2d", "1/3", "2/3", 0.6034], ["N", "2c", 0, 0, 0.1462]], "relaxed_in": "r²SCAN", "before_relaxation": {"source": "a calculated one, made by putting other elements into a structure from the Materials Project or the Crystallography Open Database and relaxing it with the learned potential PET-OMat", "space_group": "P-3m1", "cell": {"a": 4.008, "c": 8.428}, "sites": [["La", "2d", "1/3", "2/3", 0.3176], ["C", "1a", 0, 0, 0], ["O", "2d", "1/3", "2/3", 0.6038], ["N", "2c", 0, 0, 0.1469]]}}, "values": {"formation_energy_eV_per_atom": -2.328, "energy_above_hull_meV_per_atom": 0, "cohesive_energy_eV_per_atom": 6.72, "band_gap_eV": 4.07, "gap_is_direct": false, "least_direct_gap_eV": 4.2, "density_g_per_cm3": 4.99, "volume_Å3_per_atom": 16.63, "magnetic_order": "none", "dimensions_of_bonding": 3, "is_polar": false, "nearest_neighbours_Å": {"C–N": 1.23, "La–O": 2.4}, "neighbours": {"La": "4 O at 2.40 Å and 3 N at 2.72 Å", "C": "2 N at 1.23 Å (180° apart)", "O": "4 La at 2.40 Å", "N": "1 C at 1.23 Å and 3 La at 2.72 Å"}, "shortest_distances_of_other_pairs_Å": {"La–La": 3.84}, "lowest_mixture_of_other_formulas": [{"formula": "La2O(CN2)2", "space_group": "C2/c", "share_of_atoms": 0.643, "formation_energy_eV_per_atom": -1.471, "structure_is_from": "the Materials Project"}, {"formula": "La2O3", "space_group": "P-3m1", "share_of_atoms": 0.357, "formation_energy_eV_per_atom": -3.683, "structure_is_from": "the Materials Project"}], "energy_above_that_mixture_meV_per_atom": -67}, "notes_on_the_results": {"notes": ["Through its 4 O and 3 N, La shares edges with 9 La. That count leaves out C.", "Another structure of this formula, one built by analogy with a form of Y₂CO₂N₂, in space group P6_3/mmc, lies 2 meV per atom above the crystal, which counts as a tie, and has nearly the same volume.", "The relaxed crystal is itself among the listed phases, one built by analogy with a form of Pr₂CO₂N₂.", "No moments survive from a start with parallel spins.", "The band gap is indirect, from a point near k = (0.11, 0.05, 0.07) to K. The least direct gap lies at a point near k = (0.32, 0.3, 0). Here k is in the reciprocal axes of the conventional cell."]}, "run_times": {"relaxation_and_ground_state": ["r²SCAN single point, 2 runs (7 atoms): 6 s (108 k-points, spin-polarised) and 6 s (450 k-points) on 4 vCPUs (AMD EPYC).", "r²SCAN relaxation (7 atoms, 108 k-points, 6 steps): 7 s on 4 vCPUs (AMD EPYC).", "r²SCAN single point with band energies, 3 runs (7 atoms, 108 k-points): from 5 s (bands at 26 k-points) to 7 s (bands at 33 k-points) on 4 vCPUs (AMD EPYC), summing to 18 s.", "Together these used 2.5 vCPU-minutes."]}}